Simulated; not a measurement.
{"formula": "ZrO2", "space_group": "P2_1/c", "property": "the elastic constants, and the bulk, shear and Young's moduli", "method": {"name": "small strains, starting from the crystal as relaxed in r²SCAN+D4", "program": "our DFT code", "run_in": "r²SCAN+D4", "as_run": ["Our DFT code strained the relaxed crystal, in r²SCAN+D4."], "by_quantity": ["bulk modulus: r²SCAN+D4, Hill's mean"], "in_general": "The cell is strained slightly along each independent direction, its atoms are relaxed, and the elastic constants are read from the stresses, in the ground state's own method and magnetic order. The moduli are Hill's means for a dense polycrystal at 0 K. They say how a perfect crystal gives at first, and nothing of when it yields or breaks. Our DFT code, VASP or ABINIT gives the forces and stresses, and our own scripts fit the constants to them. Outside our DFT code they also relax the atoms, and they correct VASP's stress for its cutoff."}, "notes": ["Our DFT code strained the relaxed crystal, in r²SCAN+D4."], "structure": {"cell": {"a": 5.14, "b": 5.223, "c": 5.31, "beta": 99.31}, "sites": [["Zr", "4e", 0.2236, 0.0417, 0.2902], ["O", "4e", 0.0509, 0.7423, 0.5211], ["O", "4e", 0.4291, 0.1632, 0.6588]], "relaxed_in": "r²SCAN+D4", "starting_structure": "a measured one from the Crystallography Open Database"}, "values": {"bulk_modulus_in_GPa": 180, "shear_modulus_in_GPa": 93, "Young's_modulus_in_GPa": 237}, "notes_on_the_results": {"notes": ["Elastic constants in GPa (atoms relaxed under strains of about 1%, x along a and y in the plane of a and b): C₁₁ = 314, C₁₂ = 175, C₁₃ = 79.7, C₂₂ = 410, C₂₃ = 159, C₃₃ = 234, C₄₄ = 89.4, C₅₅ = 89.5, C₆₆ = 133, C₁₅ = 51.3, C₂₅ = −4.6, C₃₅ = 15.9, C₄₆ = −10.1.", "A polycrystal, by Hill's mean: bulk modulus 180 GPa, shear modulus 92.6 GPa, Young's modulus 237 GPa, Poisson's ratio 0.28.", "A scan of these strained cells with the program dftd4 found no sharp step in D4."]}, "run_times": {"this_calculation": ["Our DFT code, r²SCAN+D4 relaxation in a fixed cell for the elastic constants, 9 runs (12 atoms, 126 k-points): from 8 s (3 steps) to 36 s (6 steps) on 16 vCPUs, summing to 3.5 min.", "dftd4, D4 dispersion coefficients under strain (12 atoms): 1 s on 4 vCPUs (Intel Xeon).", "Together these used 55 vCPU-minutes."]}}